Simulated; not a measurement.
{"material": "amorphous Ge₃₄In₁₀Te₅₆", "family": "selector and phase-change alloys", "design": {"base": "Te", "second": "In", "second_percent": 10, "third": "Ge", "third_percent": 34, "fourth": null, "fourth_percent": 0}, "nominal_atomic_percent": {"Ge": 34.0, "In": 10.0, "Te": 56.0}, "method": "One cell of this glass, which learned potentials quenched from the melt and DFT then relaxed. One cell's values scatter about the glass's. The melts were cooled under a load, which was chosen to bring six trial glasses near their measured densities. So fast a quench leaves more disorder than a real glass has, and the composition may really crystallise or unmix. VASP then calculated the cells in r²SCAN+rVV10 at one k-point, without spin. A cell counts as relaxed if no force is over 0.15 eV/Å. A learned potential proposes how the ions follow a strain or a field, and directions in which it slides are pinned. That can leave one cell's modulus a fifth too high. The moduli are Voigt's averages, an upper bound. Neighbours are counted within 0.4 Å of the sum of their covalent radii but not across four-membered rings, and their means are over the atoms. The mean bond length averages each kind of bond's median. The formation energy is from the elements' crystals and molecules, whose runs had their own cutoff and k-meshes, with no correction. The electrons' responses are plain r²SCAN's. The spectrum is of independent electrons on a finer mesh, with the empty bands raised by HSE06's shift. Tauc's line is fitted where α is 100,000 to 400,000 per cm. The index is at 1550 nm, from that spectrum alone. The index leaves out the defects' absorption, below the Tauc gap or under 0.25 eV in r²SCAN. A nearly gapless cell's index can be a fifth from the others'.", "check_against_measurements": {"summary": "Against measurements on chalcogenide films and glasses, this method's mean error, and its root-mean-square error in a change, were: density 3% low and 4% (32 cases, and 1 with no value); Young's modulus 14% low and 20% (32 cases); index 7% high and 11% (18 cases); dielectric constant κ 4% high and 24% (8 cases, and 2 with no value); Tauc gap 22% low and 29% (27 cases). Over amorphous materials of all sorts, they were 1% high and 2% for 50 bond lengths, and 1% high and 13% for 53 coordination numbers. Between like materials the Tauc gap did no better than predicting no change. There were too few cases to judge dielectric constant κ. No formation energy or thermal conductivity was compared.", "properties": {"density": {"bar": "met", "least_change_taken_as_resolved": "10%"}, "Young's modulus": {"bar": "missed, with an error in a change of 20%, against a bar of 13% and 44% for predicting no change", "least_change_taken_as_resolved": "22%"}, "refractive index": {"bar": "missed, with an error in a change of 11%, against a bar of 3.5% and 22% for predicting no change", "least_change_taken_as_resolved": "13%"}, "mean bond length": {"bar": "missed, with an error in a change of 2.7% among films, against a bar of 2% and 22% for predicting no change", "least_change_taken_as_resolved": "4%"}, "mean coordination number": {"bar": "missed, with an error in a change of 13% (15% among films), against a bar of 10% and 69% for predicting no change", "least_change_taken_as_resolved": "17%"}}, "failed": {"Tauc gap, between like materials": "an error in a change of 29%, against a bar of 9% and 24% for predicting no change"}}, "atoms_in_the_cell": {"Ge": 34, "In": 10, "Te": 56}, "density_g_per_cm3": 5.652, "youngs_modulus_gpa": 28.977, "mean_coordination": 3.06, "mean_bond_length_angstrom": 2.789, "formation_energy_ev_per_atom": -0.038, "bulk_modulus_gpa": 21.539, "shear_modulus_gpa": 11.357, "failures": [], "structure_from_the_learned_potential": {"cubic_cell_side_angstrom": 14.544, "positions_angstrom": {"Ge": [[12.161, 10.745, 4.233], [0.953, 14.134, 12.213], [1.584, 6.679, 0.144], [6.838, 5.785, 6.786], [3.944, 3.178, 0.804], [11.844, 1.582, 8.901], [14.33, 4.604, 12.163], [7.3, 2.679, 3.965], [11.847, 11.982, 12.622], [9.755, 11.627, 1.863], [0.722, 10.641, 1.618], [10.024, 3.379, 7.373], [11.511, 9.856, 14.044], [2.291, 5.554, 8.807], [2.315, 14.471, 1.323], [7.539, 13.214, 4.981], [0.271, 11.332, 7.35], [11.938, 9.006, 9.916], [10.22, 6.088, 12.835], [11.176, 3.657, 3.158], [4.209, 0.857, 4.388], [1.37, 8.774, 10.991], [7.117, 13.042, 10.253], [3.284, 6.735, 2.03], [13.449, 14.278, 5.328], [5.262, 4.725, 10.398], [0.106, 14.513, 9.353], [4.272, 12.829, 13.453], [5.421, 9.361, 4.558], [3.161, 10.601, 4.776], [3.913, 9.17, 10.471], [7.716, 9.538, 5.642], [0.713, 3.147, 0.837], [7.361, 6.954, 2.785]], "In": [[8.702, 2.388, 11.174], [7.741, 9.735, 12.31], [10.799, 7.116, 5.923], [13.502, 4.424, 6.514], [5.766, 5.963, 12.737], [0.236, 7.866, 5.797], [8.313, 3.619, 0.423], [12.31, 14.282, 1.395], [6.227, 1.496, 7.57], [3.741, 12.723, 9.385]], "Te": [[6.849, 12.62, 12.926], [0.113, 11.803, 4.44], [4.592, 6.867, 8.89], [2.489, 5.094, 12.828], [10.169, 13.437, 14.301], [0.058, 13.089, 0.22], [8.796, 11.7, 6.652], [9.885, 5.885, 0.866], [11.828, 2.359, 5.556], [2.417, 4.261, 2.831], [1.671, 5.34, 6.273], [9.02, 9.441, 0.286], [12.253, 7.76, 12.575], [4.982, 8.744, 12.899], [0.963, 9.008, 13.68], [5.057, 13.317, 5.811], [5.288, 0.501, 10.036], [1.944, 13.652, 7.506], [14.129, 10.676, 10.302], [9.445, 8.739, 3.871], [12.764, 9.343, 1.796], [14.369, 2.623, 8.851], [2.693, 11.624, 11.77], [5.85, 5.196, 0.953], [8.463, 0.985, 5.854], [3.097, 3.28, 9.825], [2.344, 9.517, 7.164], [7.421, 3.846, 9.071], [8.211, 7.981, 7.678], [10.048, 10.918, 10.779], [9.33, 1.777, 2.27], [12.51, 13.581, 7.876], [12.954, 6.168, 4.209], [13.817, 5.358, 0.34], [8.24, 6.931, 11.398], [3.637, 12.06, 1.333], [14.208, 1.903, 12.917], [8.863, 4.829, 5.187], [6.755, 2.322, 13.101], [4.618, 2.978, 5.85], [1.795, 8.582, 3.432], [3.33, 0.696, 13.029], [5.929, 9.158, 1.995], [7.323, 12.488, 2.537], [9.376, 14.512, 9.96], [12.506, 9.324, 6.874], [0.184, 6.751, 9.755], [1.716, 0.606, 3.984], [11.017, 3.731, 12.101], [12.044, 0.616, 11.475], [5.301, 6.735, 4.723], [11.499, 5.508, 8.275], [11.24, 13.399, 3.931], [5.762, 10.789, 9.109], [5.422, 1.144, 2.107], [13.388, 2.107, 2.46]]}}, "structure_relaxed_by_dft": {"cubic_cell_side_angstrom": 14.677, "positions_angstrom": {"Ge": [[12.245, 10.802, 4.28], [0.99, 14.214, 12.321], [1.741, 6.683, 0.161], [6.929, 5.928, 6.848], [4.077, 3.126, 0.92], [12.004, 1.556, 8.963], [0.232, 4.468, 12.107], [7.244, 2.775, 3.975], [11.868, 12.169, 12.907], [9.871, 11.739, 1.86], [0.403, 10.375, 1.534], [10.113, 3.526, 7.335], [11.54, 9.954, 14.265], [2.336, 5.589, 8.92], [2.056, 14.608, 1.172], [7.558, 13.372, 5.031], [0.209, 11.426, 7.334], [11.839, 9.202, 10.104], [10.472, 6.112, 12.973], [11.27, 3.782, 3.246], [4.181, 0.736, 4.447], [1.31, 8.876, 11.108], [7.278, 13.108, 10.3], [3.322, 6.817, 2.162], [13.506, 14.349, 5.413], [5.386, 4.888, 10.403], [0.133, 14.594, 9.458], [4.329, 13.014, 13.527], [5.396, 9.507, 4.684], [3.071, 10.658, 4.795], [3.955, 9.307, 10.644], [7.732, 9.716, 5.777], [0.772, 3.139, 0.765], [7.385, 7.209, 2.806]], "In": [[8.892, 2.626, 11.204], [7.844, 9.773, 12.386], [10.938, 7.181, 5.887], [13.634, 4.357, 6.519], [6.011, 5.81, 12.879], [0.191, 7.92, 5.894], [8.408, 3.746, 0.491], [12.366, 14.422, 1.522], [6.274, 1.593, 7.689], [3.858, 12.82, 9.408]], "Te": [[6.885, 12.699, 13.026], [0.036, 11.915, 4.522], [4.575, 7.005, 8.939], [2.788, 5.046, 13.075], [10.182, 13.678, 14.506], [14.552, 13.032, 0.293], [8.711, 11.915, 6.862], [10.142, 5.926, 0.881], [11.864, 2.338, 5.555], [2.45, 4.282, 2.827], [1.655, 5.418, 6.395], [9.012, 9.529, 0.309], [12.365, 7.969, 12.622], [5.179, 8.687, 12.968], [1.428, 9.11, 13.881], [5.061, 13.306, 5.803], [5.397, 0.45, 10.105], [1.941, 13.691, 7.593], [14.152, 10.728, 10.439], [9.455, 8.935, 3.957], [12.755, 9.039, 1.801], [14.585, 2.578, 8.86], [2.781, 11.716, 11.817], [5.945, 5.234, 1.093], [8.417, 1.069, 5.899], [3.264, 3.338, 9.946], [2.28, 9.604, 7.2], [7.548, 3.943, 9.042], [8.266, 8.109, 7.787], [10.076, 11.194, 11.011], [9.358, 1.917, 2.382], [12.647, 13.648, 7.99], [13.136, 6.169, 4.223], [14.078, 5.388, 0.049], [8.467, 6.914, 11.534], [3.643, 12.388, 1.286], [14.391, 1.802, 12.98], [9.014, 5.044, 5.236], [6.897, 2.583, 13.137], [4.418, 2.824, 5.987], [1.68, 8.602, 3.454], [3.326, 0.723, 13.052], [5.773, 9.315, 2.065], [7.375, 12.336, 2.658], [9.422, 0.176, 9.956], [12.522, 9.47, 6.81], [0.211, 6.809, 9.911], [1.708, 0.56, 3.881], [11.294, 3.767, 12.178], [12.146, 0.63, 11.515], [5.378, 6.84, 4.762], [11.719, 5.582, 8.282], [11.231, 13.537, 4.046], [5.72, 10.713, 9.09], [5.639, 1.12, 2.307], [13.446, 2.223, 2.391]]}}, "run_times": ["melt and quench on a learned NEP in LAMMPS, and an anneal on PET-MAD-S 1.6, 6 runs (100 atoms): 1,053 to 1,311 s each on 4 vCPUs (AMD EPYC).", "r²SCAN+rVV10 relaxation in VASP, 6 runs (100 atoms): 593 to 1,605 s each on 16 vCPUs (AMD EPYC, Intel Xeon).", "r²SCAN response to a field in VASP, 2 runs (100 atoms): 3,508 to 4,196 s each on 16 vCPUs (AMD EPYC).", "r²SCAN+rVV10 force constants in VASP, 2 runs (100 atoms): 466 to 740 s each on 16 vCPUs (AMD EPYC).", "r²SCAN+rVV10 elastic constants in VASP, 6 runs (100 atoms): 752 to 1,523 s each on 16 vCPUs (AMD EPYC, Intel Xeon).", "HSE06 levels in VASP, 4 runs (100 atoms): 186 to 226 s each on 16 vCPUs (AMD EPYC).", "r²SCAN optical spectrum in VASP, 4 runs (100 atoms): 433 to 727 s each on 16 vCPUs (AMD EPYC).", "r²SCAN response to a field in VASP, with no result, 2 runs: 84 to 109 s each on 16 vCPUs (AMD EPYC, Intel Xeon)."]}